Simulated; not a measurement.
{"material": "P4/mmm NbIr(101) on Imm2 Cu₂SnTe₃(121)", "family": "joints between two conductors", "design": {"substrate": "Cu2SnTe3", "film": "NbIr", "fit": 1}, "method": "One abrupt interface between two stoichiometric slabs in vacuum, at 0 K, with the film strained to the substrate. Indices are on the axes of each space group's standard setting. Each crystal was relaxed beforehand in r²SCAN+rVV10 in VASP. The learned potential PET-MAD ranked its faces and endings, and with D3 chose the arrangement, and but for magnetic metals and some other magnets set the film's thinning and inner displacements and each slab's far face, which DFT holds as they are. r²SCAN+rVV10 in our DFT code (PAW, 480 eV, dipole correction) relaxed up to 6 Å on each side of the interface, and the same atoms of each slab alone, for up to three pairs of endings. The values are those of the pair with the highest work of separation less the cost of its two cuts, which is the potential's less what the bare slabs gain in DFT.", "check_against_measurements": {"summary": "The works were compared with published values for 30 pairs. The 6 pairs of solid elements, whose values rest on estimated surface energies, were 0.27 J/m² off (root mean square), but the 24 of a metal on a carbide, nitride or boride, mostly measured as liquid drops and then raised by 28% (the median by which the solid metals' calculated surface energies exceed their liquids' measured surface tensions), were 1.3 J/m² too high on average, and their differences hardly beat predicting none (1.15 against 1.26 J/m²). The work functions of 41 faces, nearly all of elements, were 0.31 eV off, and 0.11 eV too low on average. Works between other compounds, and the distance, are unchecked. About a fifth of the library was added after this comparison: most of its magnets, ordered alloys and semimetals, every crystal of over 24 atoms, and those with Pr, Nd or a noble gas.", "properties": {"work of separation": {"bar": "missed, with an error in a change of 1.18 J/m², against a bar of 0.45 and 1.44 for predicting no change", "least_change_taken_as_resolved": "1.45 J/m²"}, "contact potential": {"bar": "missed, with an error in a change of 0.41 eV, against a bar of 0.30 and 0.82 for predicting no change", "least_change_taken_as_resolved": "0.45 eV"}}}, "warnings": ["Nothing tests how far the two crystals would react in time, or whether this interface could be grown. Other faces, endings or oxygen contents can give very different values."], "caution": "Some of these results are doubtful; see the notes after them.", "substrate": {"formula": "Cu2SnTe3", "space_group": "Imm2", "lattice_lengths_A": [4.349, 12.919, 6.039], "face": "(121)", "cells_in_the_ending": 1, "outer_planes_before_relaxing": "Te, Sn at 0.3 Å, Te at 0.9 Å, Cu at 1.3 Å", "on_the_relaxed_bare_face": "each element's outermost atom lies at a depth of 0.0 Å for Te, 0.1 Å for Sn and 1.8 Å for Cu", "bare_work_function_eV": 4.85}, "film": {"formula": "NbIr", "space_group": "P4/mmm", "lattice_lengths_A": [2.853, 2.853, 3.857], "face": "(101)", "cells_in_the_ending": 1, "outer_planes_before_relaxing": "NbIr, NbIr at 2.3 Å", "on_the_relaxed_bare_face": "each element's outermost atom lies at a depth of 0.0 Å for Nb and 0.2 Å for Ir", "note": "The lattice lengths are the unstrained crystal's, and the bare levels the strained film's.", "bare_work_function_eV": 4.37}, "fit": "4 cells of NbIr(101) on 1 of Cu₂SnTe₃(121), with [12-1] along [10-1], in 54.8 Å² and 72 atoms; the film is strained by +0.7% and −0.7% in the plane and +0.0% along its normal", "values": {"work_of_separation_J_per_m2": 2.36, "shortest_distance_across_A": 2.59, "contact_potential_eV": -0.48}, "standard_errors": {}, "definitions": {"work_of_separation_J_per_m2": "The energy to part the interface into two relaxed slabs, with the film still strained.", "shortest_distance_across_A": "The shortest distance between an atom of the substrate and one of the film.", "contact_potential_eV": "The film's work function less the substrate's, on the bare faces that join."}, "search": ["the learned potential PET-MAD, with D3's dispersion, relaxed 32 placings, and has a work of separation of 2.40 J/m² for this one", "Cu₂SnTe₃ ends, before relaxing and in one cell of its face, in Te, Sn at 0.3 Å, Te at 0.9 Å, Cu at 1.3 Å", "NbIr ends, before relaxing and in one cell of its face, in NbIr, NbIr at 2.3 Å", "NbIr's (101) is (111) on the fcc-like axes that are often used for it"], "other_endings": [], "bonding": "shortest distance across 2.59 Å (Ir–Cu, the film's atom first); contacts within 1.17 times their covalent radii and 0.7 Å of both atoms' shortest: Ir–Cu 1.8 per nm² at 2.59 Å, Ir–Sn 1.8 per nm² at 2.65 Å, Ir–Te 3.7 per nm² at 2.65 Å, Nb–Te 9.1 per nm² at 2.77–2.90 Å, Nb–Cu 1.8 per nm² at 2.89 Å, Nb–Sn 1.8 per nm² at 3.31 Å", "structure": {"cell_A": [[7.442, 0.0, 0.0], [1.179, 7.361, 0.0], [0.0, 0.0, 38.4]], "symbols": "Cu Te Cu Te Sn Te Cu Te Cu Te Sn Te Cu Te Cu Te Sn Te Cu Te Cu Te Sn Te Nb Ir Nb Ir Nb Ir Nb Ir Nb Ir Nb Ir Nb Ir Nb Ir Nb Ir Nb Ir Nb Ir Nb Ir Nb Ir Nb Ir Nb Ir Nb Ir Nb Ir Nb Ir Nb Ir Nb Ir Nb Ir Nb Ir Nb Ir Nb Ir", "substrate_atoms": 24, "positions_from_the_learned_potential_A": [[1.92, 1.6, 8.47], [1.25, 3.48, 6.94], [3.36, 3.56, 8.41], [4.72, 5.6, 7.99], [7.31, 5.03, 8.77], [7.37, 0.14, 9.1], [3.55, 6.91, 9.9], [3.84, 1.75, 10.19], [6.3, 1.42, 10.98], [7.19, 3.77, 11.35], [2.49, 3.44, 11.97], [3.72, 5.9, 12.29], [6.08, 5.32, 13.09], [6.37, 0.06, 13.13], [2.42, 7.05, 14.2], [2.33, 2.02, 14.41], [5.14, 1.49, 15.19], [6.08, 4.23, 15.37], [1.12, 3.73, 15.93], [2.42, 5.82, 16.59], [4.76, 5.13, 17.53], [3.75, 2.24, 17.85], [6.9, 6.75, 17.36], [7.61, 2.04, 17.7], [3.65, 0.16, 31.46], [3.16, 2.92, 31.28], [2.05, 2.05, 29.03], [4.66, 1.16, 29.23], [0.94, 3.35, 26.8], [3.58, 2.43, 26.8], [2.96, 0.97, 24.5], [2.48, 3.73, 24.5], [1.73, 2.22, 22.27], [4.46, 1.4, 22.14], [3.71, 0.26, 19.83], [2.93, 3.19, 20.17], [5.81, 2.0, 31.46], [5.32, 4.76, 31.28], [4.2, 3.89, 29.03], [6.82, 3.0, 29.23], [3.1, 5.19, 26.8], [5.74, 4.27, 26.8], [5.12, 2.81, 24.5], [4.63, 5.57, 24.5], [4.0, 4.17, 22.32], [6.63, 3.24, 22.13], [5.73, 2.08, 19.79], [5.22, 4.88, 20.1], [7.96, 3.84, 31.46], [7.48, 6.6, 31.28], [6.36, 5.73, 29.03], [1.53, 4.84, 29.23], [5.25, 7.03, 26.8], [7.89, 6.11, 26.8], [7.28, 4.65, 24.5], [5.61, 0.05, 24.5], [6.25, 6.07, 22.27], [1.42, 5.01, 22.02], [7.75, 3.92, 19.8], [7.5, 6.58, 19.92], [2.67, 5.68, 31.46], [1.01, 1.08, 31.28], [7.34, 0.21, 29.03], [3.69, 6.68, 29.23], [6.23, 1.51, 26.8], [1.43, 0.59, 26.8], [1.99, 6.49, 24.5], [0.32, 1.89, 24.5], [7.12, 0.46, 22.19], [3.55, 6.84, 22.06], [2.66, 5.76, 19.51], [1.09, 0.98, 19.97]], "relaxed_positions_A": [[1.92, 1.6, 8.47], [1.25, 3.48, 6.94], [3.36, 3.56, 8.41], [4.72, 5.6, 7.99], [7.31, 5.03, 8.77], [7.37, 0.14, 9.1], [3.55, 6.91, 9.9], [3.84, 1.75, 10.19], [6.3, 1.42, 10.98], [7.19, 3.77, 11.35], [2.49, 3.44, 11.97], [3.72, 5.9, 12.29], [6.08, 5.32, 13.09], [6.36, 0.06, 13.12], [2.4, 7.05, 14.18], [2.29, 2.05, 14.4], [5.09, 1.48, 15.17], [6.04, 4.23, 15.38], [1.06, 3.75, 15.93], [2.44, 5.81, 16.58], [4.74, 5.03, 17.59], [3.75, 2.2, 17.86], [6.96, 6.69, 17.38], [7.64, 2.0, 17.72], [3.64, 0.17, 31.48], [3.15, 2.93, 31.3], [2.04, 2.05, 29.04], [4.65, 1.16, 29.25], [0.93, 3.36, 26.81], [3.57, 2.44, 26.81], [2.95, 0.98, 24.52], [2.47, 3.74, 24.52], [1.72, 2.18, 22.27], [4.44, 1.4, 22.15], [3.74, 0.24, 19.82], [2.92, 3.18, 20.18], [5.79, 2.01, 31.48], [5.31, 4.77, 31.3], [4.19, 3.9, 29.04], [6.81, 3.0, 29.25], [3.08, 5.2, 26.81], [5.73, 4.28, 26.81], [5.11, 2.82, 24.52], [4.62, 5.58, 24.52], [4.0, 4.16, 22.33], [6.63, 3.24, 22.15], [5.74, 2.08, 19.8], [5.2, 4.88, 20.13], [7.95, 3.85, 31.48], [7.46, 6.61, 31.3], [6.35, 5.74, 29.04], [1.52, 4.84, 29.25], [5.24, 7.04, 26.81], [7.88, 6.12, 26.81], [7.26, 4.66, 24.52], [5.6, 0.06, 24.52], [6.26, 6.05, 22.28], [1.42, 5.01, 22.04], [7.76, 3.88, 19.81], [7.51, 6.54, 19.97], [2.66, 5.69, 31.48], [1.0, 1.09, 31.3], [7.32, 0.21, 29.04], [3.68, 6.69, 29.25], [6.22, 1.52, 26.81], [1.42, 0.6, 26.81], [1.98, 6.5, 24.52], [0.31, 1.9, 24.52], [7.1, 0.44, 22.23], [3.53, 6.84, 22.06], [2.66, 5.75, 19.47], [1.08, 0.96, 20.0]], "largest_force_eV_per_A": 0.043}, "notes_on_the_results": {"warnings": ["Cu₂SnTe₃ has few states at its Fermi level, which its faces, strain or doping can therefore move, and it's calculated without spin–orbit coupling.", "The joined cell has rearranged, moving an atom of Te in Cu₂SnTe₃ by 2.1 Å, and another search could end elsewhere."]}, "run_times": ["structure search with the learned potential PET-MAD and D3 (72 atoms): 171 s on 16 vCPUs (AMD EPYC).", "r²SCAN+rVV10 relaxation of a slab in our DFT code, 3 runs (24 to 72 atoms): 38 to 94 s each on 16 vCPUs (AMD EPYC).", "r²SCAN+rVV10 single point of a slab in our DFT code (72 atoms): 222 s on 60 vCPUs (Intel Xeon).", "r²SCAN+rVV10 single point of a slab in our DFT code, 2 runs (24 to 48 atoms): 81 to 117 s each on 16 vCPUs (AMD EPYC)."]}